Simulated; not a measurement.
{"formula": "La4Ag3Au", "space_group": "Pm", "property": "plasma frequency and Fermi velocity", "method": {"name": "r²SCAN", "program": "The DFT code and BoltzTraP2 26.3.1", "known_error": "In our tests on 28 metals, its plasma frequencies missed the measured ones by 13% in the median and were mostly too high, most of all in the magnets Fe and FeSn, at 1.7 and 2.6 times the measured."}, "notes": ["BoltzTraP2 interpolated the bands from 5063 irreducible k-points. The sums over the Fermi surface are at 300 K, without spin–orbit coupling. The plasma frequency is Drude's, unscreened. All electrons are taken to have one mean free path λ, which isn't calculated. Correlations that make electrons heavier are left out."], "values": {"plasma_frequency_eV": 2.32, "rms_fermi_velocity_1e5_m_per_s": 3.11, "resistivity_times_mean_free_path_1e-16_ohm_m2": 31.0, "lowest_plasma_frequency_eV": 2.17, "highest_plasma_frequency_eV": 2.43, "resistivity_times_mean_free_path_along_best_axis_1e-16_ohm_m2": 29.2, "resistivity_times_mean_free_path_along_worst_axis_1e-16_ohm_m2": 32.7}, "structure": {"cell": {"a": 5.964, "b": 4.941, "c": 7.703, "beta": 89.96}, "sites": [["La", "1a", 0, 0, 0], ["La", "1a", 0.2136, 0, 0.5105], ["La", "1b", 0.4825, 0.5, 0.136], ["La", "1b", 0.7199, 0.5, 0.6434], ["Ag", "1a", 0.5011, 0, 0.8601], ["Ag", "1a", 0.7164, 0, 0.3558], ["Ag", "1b", 0.98, 0.5, 0.2838], ["Au", "1b", 0.2181, 0.5, 0.7803]], "relaxed_in": "r²SCAN", "starting_structure": "a calculated one from the Open Quantum Materials Database"}, "ground_state": {"method": "r²SCAN", "program": "dft", "energy_above_hull_meV_per_atom": 0, "magnetic_order": "none"}, "notes_on_the_results": {"notes": ["The plasma frequency is 2.43 eV at 8° from the normal to the bc plane, 2.36 at 8° from c and 2.17 along b, with a root mean square of 2.32. On their own k-mesh, these sums have 0.60 states per eV and atom at the Fermi level.", "The resistivity times λ is 29.2 × 10⁻¹⁶ Ω m² at 9° from the normal to the bc plane, 31.4 along b and 32.7 at 9° from c, with a harmonic mean of 31.0."]}, "run_times": {"this_property": ["r²SCAN single point with band energies, 13 runs (8 atoms, 200 k-points): from 17 s (bands at 95 k-points) to 71 s (bands at 1,266 k-points) on 16 vCPUs (AMD EPYC), summing to 9.7 min.", "BoltzTraP2, band interpolation and Boltzmann transport, 4 runs (8 atoms, 8 bands): from 4 s (95 irreducible k-points) to 23 s (1,810 irreducible k-points) on 4 vCPUs (AMD EPYC), summing to 37 s.", "BoltzTraP2, band interpolation and Boltzmann transport (8 atoms, 8 bands, 5,063 irreducible k-points): 2.7 min on 32 vCPUs (AMD EPYC).", "Together these used 4.1 vCPU-hours."]}}